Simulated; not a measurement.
{"formula": "LaAgAuSn", "space_group": "F-43m", "property": "Mössbauer parameters", "of": {"nucleus": "119Sn"}, "method": {"name": "r²SCAN", "program": "dft", "known_error": "In our tests its isomer shifts missed 27 measured ones by 0.12 mm/s on average, and its splittings were typically a quarter off, and too large for tin(II)."}, "notes": ["The parameters are for atoms at rest. Velocities are for the γ ray of 23.87 keV.", "The isomer shift is against CaSnO₃ or SnO₂, from the density at the nucleus by a straight line that is fitted to the measured shifts of 27 sites. How well it ranks similar crystals hasn't been tested.", "The values leave out spin–orbit coupling."], "values": {"sites": {"Sn": {"isomer_shift_mm_per_s": 2.06, "quadrupole_splitting_mm_per_s": 0}}}, "structure": {"cell": {"a": 7.216}, "sites": [["La", "4a", 0, 0, 0], ["Ag", "4c", 0.25, 0.25, 0.25], ["Au", "4d", 0.75, 0.75, 0.75], ["Sn", "4b", 0.5, 0.5, 0.5]], "relaxed_in": "r²SCAN", "starting_structure": "a calculated one from the Alexandria database"}, "ground_state": {"method": "r²SCAN", "program": "dft", "energy_above_hull_meV_per_atom": 140, "magnetic_order": "none"}, "notes_on_the_results": {"notes": ["By Löwdin's projections, Sn's valence shell holds 1.54 s and 3.05 p electrons. These counts move charge from anions to cations, so they compare only between sites with like neighbours, and to about 0.03 electron. In a few test crystals an s electron was worth about +3.6 mm/s of shift, and a p electron −0.4."]}, "run_times": {"this_property": ["r²SCAN single point with electric field gradients, 2 runs (4 atoms): 18 s (16×16×16 k-mesh) and 38 s (22×22×22 k-mesh) on 4 vCPUs (AMD EPYC).", "r²SCAN single point (4 atoms, 13×13×13 k-mesh): 13 s on 4 vCPUs (AMD EPYC).", "Together these used 4.6 vCPU-minutes."]}}